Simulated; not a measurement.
{"formula": "AlH5C6OCl2", "space_group": "P-1", "property": "spin–orbit splittings at the band edges", "method": {"name": "r²SCAN with spin–orbit coupling", "program": "dft", "known_error": "In our tests on 11 semiconductors with no atom heavier than tellurium, r²SCAN's split-off energies were typically 5% under the measured ones (in Carrier and Wei, arXiv:cond-mat/0403409), while its gaps are usually too narrow, and its spin splittings have had only one test against measurement (Sakano et al., arXiv:1205.3005)."}, "notes": ["The bands, and so the gap, were made self-consistent with spin–orbit coupling, with no atom moved.", "The crystal has an inversion, which with time reversal keeps every level twofold, so no band's spins are split.", "Coordinates of k are in the reciprocal axes of the conventional cell.", "The remaining notes are on the crystal's structure and ground state.", "In a crystal of molecules, the gap in r²SCAN+rVV10 was typically 35 to 45% narrower than by G₀W₀ in our tests."], "values": {"r²SCAN_gap_without_the_coupling_eV": 3.97, "r²SCAN_gap_with_the_coupling_eV": 3.97, "valence_top_at": "zone-boundary point k = (0, 0.5, −0.5)", "conduction_bottom_at": "near k = (0, 0.42, −0.08)", "valence_spin_splitting_meV": 0, "valence_spin_splitting_coefficient_α_eV_Å": 0, "conduction_spin_splitting_meV": 0, "conduction_spin_splitting_coefficient_α_eV_Å": 0}, "structure": {"cell": {"a": 7.238, "b": 7.849, "c": 8.419, "alpha": 117.23, "beta": 111.87, "gamma": 94.24}, "sites": [["Al", "2i", 0.049, 0.3978, 0.1004], ["H", "2i", 0.0288, 1.0034, 0.2121], ["H", "2i", 0.1962, 0.3241, 0.5373], ["H", "2i", 0.3322, 0.7022, 0.5035], ["H", "2i", 0.4257, 0.3349, 0.8484], ["H", "2i", 0.4898, 0.022, 0.83], ["C", "2i", 0.1327, 0.0084, 0.3471], ["C", "2i", 0.1722, 0.8363, 0.3409], ["C", "2i", 0.2258, 0.1885, 0.531], ["C", "2i", 0.2999, 0.8381, 0.5119], ["C", "2i", 0.354, 0.1942, 0.705], ["C", "2i", 0.3899, 0.0189, 0.6951], ["O", "2i", 0.0802, 0.6545, 0.1557], ["Cl", "2i", 0.1563, 0.6875, 0.8097], ["Cl", "2i", 0.327, 0.3211, 0.1741]], "relaxed_in": "r²SCAN+rVV10", "starting_structure": "a measured one from the Crystallography Open Database"}, "ground_state": {"method": "r²SCAN+rVV10", "program": "dft", "energy_above_hull_meV_per_atom": 161, "magnetic_order": "none"}, "notes_on_the_results": {"notes": ["Without the coupling, neither edge is a threefold level that lies clear of the other bands, so no split-off energy is given."]}, "run_times": {"this_property": ["r²SCAN single point, 2 runs (30 atoms): 8 s (36 k-points) and 11 s (120 k-points) on 16 vCPUs (AMD EPYC).", "r²SCAN single point with band energies, 2 runs (30 atoms, 36 k-points): 10 s (bands at 125 k-points) and 14 s (bands at 68 k-points) on 16 vCPUs (AMD EPYC).", "r²SCAN+SOC single point with band energies (30 atoms, 36 k-points, with a search for the band edges over many further k-points): 20 s on 16 vCPUs (AMD EPYC).", "Together these used 17 vCPU-minutes."]}}